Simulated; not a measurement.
{"title": "H₂O breaking the Ge–Ge chain bond of (*Ge)(*GeH)₂Ge(OCH₃), on Ge(110), with one H on each top Ge atom", "sort": "cleavage of a chain bond", "process": "chemical etching, by neutral molecules or atoms in a vacuum, with no ions, light or solvent", "equation": "(*Ge)(*GeH)₂Ge(OCH₃) + H₂O(g) → (*Ge)(*GeH)Ge(OCH₃)(OH) + *GeH₂", "notation": "A star marks an atom that is bound to the rest of the solid, a dot a dangling bond, and (g) one molecule or atom in the gas.", "surface": "Ge(110), with one H on each top Ge atom. On the reacting Ge atom, OCH₃ took the place of H.", "molecules": ["H₂O, water"], "series": [{"series": "A molecule breaks one of a surface atom's bonds (the proton's relay: none; the surface: Ge(110), with one H on each top Ge atom; the site: 1; the bond: to *GeH (a chain bond); the atom's end groups: (OCH₃); the atom's bonds to the solid: 3)", "what_changes": "the etchant", "here": "H₂O"}, {"series": "A molecule breaks one of a surface atom's bonds (the etchant: H₂O; the proton's relay: none; the surface: Ge(110), with one H on each top Ge atom; the site: 1; the bond: to *GeH (a chain bond); the atom's bonds to the solid: 3)", "what_changes": "the atom's end groups", "here": "(OCH₃)"}, {"series": "A molecule breaks one of a surface atom's bonds (the etchant: H₂O; the proton's relay: none; the atom's end groups: (OCH₃); the atom's bonds to the solid: 3; the kind of bond: one to the solid)", "what_changes": "the surface and its site", "here": "Ge(110), with one H on each top Ge atom; site 1; (*Ge)(*GeH)₂Ge(OCH₃); bond to *GeH (a chain bond)"}], "method": {"slab": "The slab was cut from the bulk crystal, with 5 atomic layers and an H-capped back. The lowest layer and its H are held. For this record DFT relaxed all but the 24 held atoms of the slab's 88 (Ge₆₀CH₂₆O), in a periodic cell of 12.00 by 11.31 Å at 90° (1.36 nm²) that is 27.5 Å high. The cell's sides and the held atoms' places were set beforehand, with our DFT code, another plane-wave PAW code.", "dft": "Plane-wave PAW DFT in VASP 6.6.1, with a cutoff of 500 eV, a 2×2 mesh of k-points shifted from Γ by 0.5 and 0.5 of a step, Gaussian smearing of 0.01 eV and a dipole correction. Each gas is one molecule in a box, at the same cutoff. The PAW datasets are VASP's C_GW_new, Ge_GW, Ge_d, H_GW and O_GW_new, whose projectors are applied in real space on slabs. Of an element's two, the one with the d shell as valence is for its atoms in the bonds that the search named, those that leave, those bound to N, O or F before the step, and a gas's. Structures were converged on r²SCAN+rVV10's own forces, to 0.03 eV/Å unless a doubt says otherwise, by our optimiser, in which a learned potential only chooses the next point. Each energy is then a single point from a fresh start, with its total moment held at a whole number. Where a closed shell on a slab had orbitals that polarise easily, or a narrow gap, a start with opposed moments was tried too, and a triplet if that won, if the gap was narrow or, in r²SCAN+rVV10, if one atom had filled and empty levels close together. A molecule with a small gap was tried at other total moments. Other methods began from r²SCAN+rVV10's moments, and on a slab kept an open shell's total. The lowest state is given, and that search can miss a lower one. The values in HSE06-D3(BJ), rev-vdW-DF2 and RPBE are such single points on r²SCAN+rVV10's structures, and not those methods' own minima or saddles. RPBE has no dispersion term, so can put a state that dispersion binds, as it does a large adsorbed molecule, far too high. Short launches in RPBE start each run, seed its spins, and print the charges of r²SCAN+rVV10's orbitals, which they then hold still. Their energies and forces, of which VASP can warn, aren't used. HSE06's exact exchange is on VASP's coarser grid (PRECFOCK = Fast), which by an estimate puts about 1% of such cases off by 0.02 to 0.05 eV, or over 10% of a small value.", "search": "Paths were searched with the potential PET-MAD (PET-MAD-S 1.6, learned from r²SCAN without spin), with D3(BJ) added. From 2 choices of reacting atoms it relaxed 107 poses with the bonds half made, tried to climb from 13 of them to saddles, and drove the bonds from 10 other starts, and found 9 paths, repeats included. 4 of the lowest paths were then tried in DFT. The record gives one that runs downhill from the gas if there is one, and otherwise the lowest, preferring those without side reactions. Each saddle has a negative curvature in DFT, and was followed down on both sides. A lower path, or another reaction altogether, may exist. Any barrier between the gas and the path's start wasn't searched for in DFT. Beside those counts, a second search from 35 new starts, with another learned potential, offered DFT one further path. The path that is given came from it. The lowest product was also sought by a second search, from new starts.", "clusters": "A value “on a cluster” is the slab's in HSE06-D3(BJ), plus the named method's less HSE06-D3(BJ)'s on H16Ge6O2, which is cut from each structure around the reacting atoms, with H on its 11 cut bonds. A gas is its own cluster. Those runs are PySCF's, all-electron and scalar-relativistic (X2C), with density fitting and no counterpoise correction. The functionals are in x2c-TZVPPall with added diffuse functions, and the VV10 and rVV10 terms are evaluated on densities that were converged without them. Whatever the cluster leaves out, such as most of a molecule's binding by dispersion, stays the hybrid's. As a test of the cut, the change from r²SCAN+rVV10 to HSE06-D3(BJ) in the barrier differs by 0.02 eV between cluster and slab, or 1% of that value. In six steps of deposition, ωB97M-V's values on a cluster lay a mean 0.07 eV (6%) from its values on the whole slab in our DFT code, mostly binding more, and 0.19 eV (25%) for one adsorption.", "zero_point_terms": "They are harmonic, from the vibrations of 13 atoms at and around the reacting bonds, with all the others held. DFT's are from central differences of 0.03 Å, which soften the turning of an X–H, so that a free H₂'s or HF's reads up to about 200i cm⁻¹. "}, "known_errors": ["Where 17 saddles from the same search were set against experiments, mostly for small molecules on silicon and metals, r²SCAN+rVV10's energy from the gas was off by 0.38 eV on average (70% of their mean size), and too low in 16. Against seven measured activation energies of eliminations from silanes, halodisilanes and germanes in the gas, r²SCAN+rVV10 with zero-point terms was off by 0.18 eV on average (8%), and missed our mark on the changes between like reactions (0.28 eV off, or about 100% of their mean size). On those molecules ωB97M-V (7%) and CCSD(T) (5%) met our marks. The highest step of one atom's removal didn't predict the measured activation energies of eight whole etches of Si and SiO₂, and missed our mark. Three of those, all by halogens or their atoms, had a stage for which no path to a stable product was found, and the other five were off by 0.8 eV on average (about 80%). These checks, and any counts of repeated searches, are from calculations in our DFT code, another code. The quickest 26 of 28 steps that were searched afresh in both codes had the same sort of outcome, though in one a search found only a part of the path. Their r²SCAN+rVV10 barriers and other energies differed by a mean 0.018 eV (under 2%), and by at most 0.05 eV but for two reaction energies (0.13 and 0.28 eV), whose searches probably found different products. The other 2 weren't compared.", "In a random 44 steps with a whole barrier, a harder search from another seed moved that by a mean 0.04 eV (3%), and lowered no highest saddle by over 0.05 eV, but in two it found only a barrier 0.3 or 0.5 eV (5 or 48%) higher. Of eight with a partial or stray path, it lowered one by 1.05 eV (75% of those barriers' mean). Of 11 with no barrier, it gave a saddle in one. ", "Energies are electronic ones, extrapolated to no smearing, with no zero-point, thermal or entropy terms and no spin–orbit coupling. They hold for this slab and coverage, and the slab's size wasn't varied for this case."], "reacting_bonds": {"mechanism_searched": "The reacting Ge atom gains OH, and the Ge atom from which it parts gains H.", "site_and_mechanism": "directly", "bonds_to_form": ["Ge49–O89", "Ge55–H90"], "bonds_to_break": ["O89–H90", "Ge49–Ge55"]}, "outcome": "One saddle was found on the path.", "values": [{"quantity": "barrier", "definition": "The energy of the saddle less that of the path's start.", "eV": {"r²SCAN+rVV10": 2.03, "HSE06-D3(BJ)": 2.19, "rev-vdW-DF2": 1.99, "RPBE": 2.41, "ωB97M-V on a cluster": 2.2}, "agreement": "The slab's 3 methods with dispersion span 0.20 eV, or 10% of r²SCAN+rVV10's value.", "zero_point_term_to_add_eV": {"r²SCAN+rVV10": -0.13}}, {"quantity": "saddle's energy from the gas", "definition": "The energy of the saddle less that of the reactants apart. It's negative where the saddle lies below the gas's level.", "eV": {"r²SCAN+rVV10": 1.74, "HSE06-D3(BJ)": 1.94, "rev-vdW-DF2": 1.74, "RPBE": 2.46, "ωB97M-V on a cluster": 1.96}, "agreement": "The slab's 3 methods with dispersion agree on the sign, and span 0.20 eV, or 11% of r²SCAN+rVV10's value. RPBE, without dispersion, has the same sign as r²SCAN+rVV10.", "zero_point_term_to_add_eV": {"r²SCAN+rVV10": -0.06}}, {"quantity": "reverse barrier", "definition": "The energy of the saddle less that of the path's end.", "eV": {"r²SCAN+rVV10": 0.84, "HSE06-D3(BJ)": 0.89, "rev-vdW-DF2": 0.76, "RPBE": 0.78, "ωB97M-V on a cluster": 1.06}, "agreement": "The slab's 3 methods with dispersion span 0.13 eV, or 15% of r²SCAN+rVV10's value.", "zero_point_term_to_add_eV": {"r²SCAN+rVV10": -0.06}}, {"quantity": "largest rise", "definition": "Each method's own largest rise from one state to a later one, between the reactants and the products, among the states that it calculated. In r²SCAN+rVV10 it's from the path's start to the saddle.", "eV": {"r²SCAN+rVV10": 2.03, "HSE06-D3(BJ)": 2.19, "rev-vdW-DF2": 1.99, "RPBE": 2.46, "ωB97M-V on a cluster": 2.2}, "agreement": "The slab's 3 methods with dispersion span 0.20 eV, or 10% of r²SCAN+rVV10's value.", "zero_point_term_to_add_eV": {"r²SCAN+rVV10": -0.13}}, {"quantity": "adsorption energy", "definition": "The energy of the path's start less that of the reactants apart. It's negative where the gas binds, before it reacts. Only places near the reacting sites were searched.", "eV": {"r²SCAN+rVV10": -0.29, "HSE06-D3(BJ)": -0.25, "rev-vdW-DF2": -0.25, "RPBE": 0.06, "ωB97M-V on a cluster": -0.25}, "agreement": "The slab's 3 methods with dispersion agree on the sign, and span 0.04 eV, or 14% of r²SCAN+rVV10's value. RPBE, without dispersion, has the opposite sign to r²SCAN+rVV10.", "zero_point_term_to_add_eV": {"r²SCAN+rVV10": 0.07}}, {"quantity": "reaction energy", "definition": "The energy of the path's end less that of the reactants apart. It's negative where the step releases energy. The product is the minimum in which this path ends, and may not be the lowest.", "eV": {"r²SCAN+rVV10": 0.9, "HSE06-D3(BJ)": 1.06, "rev-vdW-DF2": 0.98, "RPBE": 1.68, "ωB97M-V on a cluster": 0.89}, "agreement": "The slab's 3 methods with dispersion agree on the sign, and span 0.16 eV, or 18% of r²SCAN+rVV10's value. RPBE, without dispersion, has the same sign as r²SCAN+rVV10.", "zero_point_term_to_add_eV": {"r²SCAN+rVV10": 0.01}}], "rate_constants": {"about": "log₁₀ of rates in s⁻¹ over one saddle at one site, by harmonic transition-state theory. Each takes its method's energies, and r²SCAN+rVV10's quantum vibrations of the atoms that the zero-point terms cover, with those under 50 cm⁻¹ raised to that. The spread is that of the methods with dispersion. It isn't the whole error, since tunnelling, other paths, anharmonic motion and the other atoms' entropy are left out. None is given where a barrier is too low for the theory, or from a molecule that the method binds by under 3kT. They haven't been checked against measurements, and aren't rates of growth or etching.", "tables": [{"of": "From the gas over the saddle. It's for a free site and an ideal gas at 1 Torr, and holds while adsorbed molecules mostly desorb again. None is given where they would mostly fill the site.", "rates": [{"celsius": 25, "log10_per_second": {"r²SCAN+rVV10": -25.7, "HSE06-D3(BJ)": -29.1, "rev-vdW-DF2": -25.8, "RPBE": -38.0, "ωB97M-V on a cluster": -29.4}, "spread_in_decades": 3.7}, {"celsius": 250, "log10_per_second": {"r²SCAN+rVV10": -13.7, "HSE06-D3(BJ)": -15.6, "rev-vdW-DF2": -13.7, "RPBE": -20.6, "ωB97M-V on a cluster": -15.7}, "spread_in_decades": 2.0}, {"celsius": 600, "log10_per_second": {"r²SCAN+rVV10": -7.1, "HSE06-D3(BJ)": -8.2, "rev-vdW-DF2": -7.1, "RPBE": -11.3, "ωB97M-V on a cluster": -8.3}, "spread_in_decades": 1.2}]}, {"of": "From the path's start over the saddle. The molecule can desorb instead, so this doesn't rank gases by how readily they react.", "rates": [{"celsius": 25, "log10_per_second": {"r²SCAN+rVV10": -20.5, "HSE06-D3(BJ)": -23.2, "rev-vdW-DF2": -19.9, "RPBE": null, "ωB97M-V on a cluster": -23.5}, "spread_in_decades": 3.6}, {"celsius": 250, "log10_per_second": {"r²SCAN+rVV10": -6.9, "HSE06-D3(BJ)": -8.4, "rev-vdW-DF2": -6.5, "RPBE": null, "ωB97M-V on a cluster": -8.5}, "spread_in_decades": 2.0}]}, {"of": "Backwards from the path's end over the saddle.", "rates": [{"celsius": 25, "log10_per_second": {"r²SCAN+rVV10": -0.4, "HSE06-D3(BJ)": -1.2, "rev-vdW-DF2": 0.9, "RPBE": 0.6, "ωB97M-V on a cluster": -4.2}, "spread_in_decades": 5.1}, {"celsius": 250, "log10_per_second": {"r²SCAN+rVV10": 5.3, "HSE06-D3(BJ)": 4.9, "rev-vdW-DF2": 6.1, "RPBE": 5.9, "ωB97M-V on a cluster": 3.2}, "spread_in_decades": 2.9}, {"celsius": 600, "log10_per_second": {"r²SCAN+rVV10": 8.4, "HSE06-D3(BJ)": 8.1, "rev-vdW-DF2": 8.9, "RPBE": 8.7, "ωB97M-V on a cluster": 7.1}, "spread_in_decades": 1.8}]}]}, "notes": ["A separate search over sites and conformers found no product of this equation alone that lies more than 0.05 eV below this path's."], "states": {"about": "All of these are r²SCAN+rVV10's, unless a key names another method. An atom's number is its place in the cell, and a bonded neighbour is any atom within about 1.3 times the sum of the covalent radii, which at a saddle can be a mere contact. Energies count from the surface before the step, with any arriving gas far away. An imaginary wavenumber is from DFT's curvature along a direction that the optimiser's model gave, so its size is roughly a lower limit. Stiff vibrations are the harmonic ones above 1300 cm⁻¹, of the atoms around the reacting bonds alone. A slab's gap and edges are those of the whole thin slab at its k-points, surface states and underside included, so they aren't the material's own. Those points omit Γ, so they can overstate even the slab's gap, and serve only to compare states. Where a molecule has no bound empty level, its LUMO is a state of its box. The dipole is the whole cell's, and is positive where its positive end is on top. Bader's charges are left out where their basins were doubtful, and on a slab with covalent bonds between like atoms, where their signs can mislead. Hirshfeld's are on another scale, and are usually several times smaller. ", "in_order": [{"state": "the surface before the step", "is": "a minimum", "lengths_Å": {"Ge49–Ge55": 2.44}, "stiff_vibrations_per_cm": [2035, 2038, 2067], "bonded_neighbours_Å": {"Ge49": "O84 1.81, Ge45 2.43, Ge57 2.44, Ge55 2.44", "Ge55": "H78 1.54, Ge53 2.43, Ge38 2.44, Ge49 2.44"}, "hirshfeld_charges_e": {"Ge49": 0.16, "Ge55": 0.05}, "gap_eV": {"r²SCAN+rVV10": 2.14, "HSE06-D3(BJ)": 2.48}, "band_edges_from_the_vacuum_eV": {"r²SCAN+rVV10": {"highest_filled": -4.85, "lowest_empty": -2.71}, "HSE06-D3(BJ)": {"highest_filled": -5.02, "lowest_empty": -2.53}}, "dipole_e_Å": 0.08}, {"state": "the arriving gas", "is": "a molecule of H₂O", "lengths_Å": {"O89–H90": 0.96}, "stiff_vibrations_per_cm": [1629, 3778, 3882], "bonded_neighbours_Å": {"O89": "H90 0.96, H91 0.96", "H90": "O89 0.96"}, "hirshfeld_charges_e": {"O89": -0.31, "H90": 0.15}, "homo_lumo_gap_eV": {"r²SCAN+rVV10": 7.19, "HSE06-D3(BJ)": 7.95}}, {"state": "the path's start", "is": "a minimum", "energy_eV": -0.29, "lengths_Å": {"Ge49–O89": 3.71, "Ge55–H90": 3.83, "O89–H90": 0.96, "Ge49–Ge55": 2.44}, "stiff_vibrations_per_cm": [1632, 2043, 2067, 2071, 3527, 3837], "bonded_neighbours_Å": {"Ge49": "O84 1.83, Ge45 2.44, Ge57 2.44, Ge55 2.44", "Ge55": "H78 1.54, Ge53 2.43, Ge49 2.44, Ge38 2.45", "O89": "H90 0.96, H91 0.98", "H90": "O89 0.96"}, "hirshfeld_charges_e": {"Ge49": 0.17, "Ge55": 0.06, "O89": -0.3, "H90": 0.14}, "gap_eV": {"r²SCAN+rVV10": 2.13, "HSE06-D3(BJ)": 2.48}, "dipole_e_Å": -0.13}, {"state": "the saddle", "is": "a saddle", "energy_eV": 1.74, "lengths_Å": {"Ge49–O89": 1.94, "Ge55–H90": 1.8, "O89–H90": 1.17, "Ge49–Ge55": 3.51}, "angles_deg": {"H90–O89–Ge49": 96, "Ge55–Ge49–O89": 57, "O89–H90–Ge55": 161, "Ge49–Ge55–H90": 38}, "imaginary_wavenumber_per_cm": 510, "stiff_vibrations_per_cm": [1358, 2000, 2015, 2058, 3661], "bonded_neighbours_Å": {"Ge49": "O84 1.79, O89 1.94, Ge57 2.43, Ge45 2.47", "Ge55": "H78 1.55, H90 1.80, Ge38 2.42, Ge53 2.45", "O89": "H91 0.97, H90 1.17, Ge49 1.94", "H90": "O89 1.17, Ge55 1.80"}, "hirshfeld_charges_e": {"Ge49": 0.29, "Ge55": -0.02, "O89": -0.18, "H90": 0.03}, "gap_eV": {"r²SCAN+rVV10": 1.98, "HSE06-D3(BJ)": 2.34}, "dipole_e_Å": 0.12}, {"state": "the path's end", "is": "a minimum", "energy_eV": 0.9, "lengths_Å": {"Ge49–O89": 1.81, "Ge55–H90": 1.53, "O89–H90": 2.35, "Ge49–Ge55": 3.59}, "stiff_vibrations_per_cm": [2044, 2080, 2084, 2106, 3694], "bonded_neighbours_Å": {"Ge49": "O84 1.81, O89 1.81, Ge45 2.44, Ge57 2.46", "Ge55": "H90 1.53, H78 1.54, Ge38 2.42, Ge53 2.43", "O89": "H91 0.97, Ge49 1.81", "H90": "Ge55 1.53"}, "hirshfeld_charges_e": {"Ge49": 0.3, "Ge55": 0.11, "O89": -0.29, "H90": -0.06}, "gap_eV": {"r²SCAN+rVV10": 2.06, "HSE06-D3(BJ)": 2.42}, "dipole_e_Å": 0.04}]}, "structures": {"about": "Positions in Å of the reacting groups and the atoms that hold them, with the vacuum along +z. The minima and saddles are r²SCAN+rVV10's. The slab is periodic in its plane, so two bonded atoms may be printed a cell apart.", "the path's start": "Ge38 4.00 4.22 13.25; Ge45 6.00 -0.01 13.22; Ge49 6.01 1.44 15.19; Ge53 1.99 1.42 15.21; Ge55 3.99 2.81 15.26; Ge57 8.03 2.81 15.22; H78 3.99 3.74 16.49; O84 5.97 0.27 16.59; O89 3.95 1.18 18.26; H90 3.12 0.69 18.32; H91 4.49 0.68 17.63", "the saddle": "Ge38 3.96 4.25 13.24; Ge45 6.00 -0.09 13.25; Ge49 6.53 1.04 15.37; Ge53 2.04 1.54 15.16; Ge55 3.79 3.23 15.43; Ge57 8.07 2.91 15.26; H78 2.91 4.31 16.11; O84 7.49 -0.22 16.22; O89 5.28 1.14 16.85; H90 4.74 2.11 16.47; H91 4.63 0.42 16.83", "the path's end": "Ge38 3.95 4.30 13.18; Ge45 6.04 -0.09 13.21; Ge49 6.36 0.99 15.37; Ge53 2.02 1.49 15.25; Ge55 3.62 3.31 15.36; Ge57 7.96 2.86 15.27; H78 2.86 4.40 16.14; O84 7.42 -0.20 16.22; O89 4.90 0.87 16.43; H90 4.97 3.18 16.07; H91 4.77 -0.08 16.61"}, "run_times": ["relaxations with the learned potential PET-MAD and D3(BJ) (88 atoms): 184 s on 8 vCPUs (AMD EPYC).", "search for the step's paths with the learned potential PET-MAD and D3(BJ) (91 atoms): 1,463 s on 16 vCPUs (Intel Xeon).", "starts for a second search with the learned potential PET-MAD and D3(BJ) (91 atoms): 266 s on 8 vCPUs (AMD EPYC).", "searches for saddles and their ends with a learned potential, and not DFT (91 atoms): 44 s on one shared H100.", "single points on a second search's paths with the learned potential PET-MAD and D3(BJ) (91 atoms): 74 s on 4 vCPUs (AMD EPYC).", "search for the lowest product with the learned potential PET-MAD and D3(BJ) (91 atoms): 334 s on 16 vCPUs (AMD EPYC).", "first guesses at the step's saddles with the learned potential PET-MAD and D3(BJ) (91 atoms): 360 s on 16 vCPUs (Intel Xeon).", "relaxations with a learned potential, and not DFT (91 atoms): 29 s on one shared H100.", "checks of the proposed structures with the learned potential PET-MAD and D3(BJ) (91 atoms): 18 s on 8 vCPUs (Intel Xeon).", "single points of a molecule or a capped cluster in HSE06-D3(BJ), ωB97M-V, r²SCAN+rVV10, in a triple-zeta basis, in PySCF, 4 runs (21 to 24 atoms): 159 to 214 s each on 16 vCPUs (AMD EPYC).", "single points of a molecule or a capped cluster in HSE06-D3(BJ), ωB97M-V, r²SCAN+rVV10, in a triple-zeta basis, in PySCF (3 atoms): 12 s on 8 vCPUs (AMD EPYC)."]}